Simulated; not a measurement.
{"material": "amorphous Si₆₁Al₃₉ oxide", "family": "silicate glasses and oxynitrides", "design": {"base": "Si", "second": "Al", "second_percent": 39, "third": null, "third_percent": 0, "fourth": null, "fourth_percent": 0, "nitrogen": 0}, "nominal_atomic_percent": {"Al": 13.9, "O": 64.35, "Si": 21.75}, "method": "One cell of this glass, which learned potentials quenched from the melt and DFT then relaxed. One cell's values scatter about the glass's. Springs kept the hot anions from pairing. So fast a quench leaves more disorder than a real glass has, and the composition may really crystallise or unmix. VASP then calculated the cells in r²SCAN+rVV10 at one k-point, without spin. A cell counts as relaxed if no force is over 0.15 eV/Å. A learned potential proposes how the ions follow a strain or a field, and directions in which it slides are pinned. That can leave one cell's modulus a fifth too high. The moduli are Voigt's averages, an upper bound. Neighbours are counted within 1.32 times the cation's usual distance to its three nearest anions, and their means are over the cations. The mean bond length averages each kind of bond's median. The formation energy is from the elements' crystals and molecules, whose runs had their own cutoff and k-meshes, with no correction. The electrons' responses are plain r²SCAN's. The spectrum is of independent electrons on a finer mesh, with the empty bands raised by HSE06's shift. Tauc's line is fitted where α is 30,000 to 200,000 per cm, and no gap is given where it ends well below the cells' lowest transitions. The index is at 633 nm, from ε∞ in a finite field, with that spectrum's dispersion.", "check_against_measurements": {"summary": "Against measurements on dense films and bulk glasses of oxides and oxynitrides, this method's mean error, and its root-mean-square error in a change, were: density 1% low and 5% (45 cases); Young's modulus 18% low and 21% (29 cases); index 1% high and 3% (34 cases); dielectric constant κ 3% low and 37% (76 cases); Tauc gap 13% low and 23% (31 cases, and 1 with no value). Over amorphous materials of all sorts, they were 1% high and 2% for 50 bond lengths, and 1% high and 13% for 53 coordination numbers. No formation energy or thermal conductivity was compared.", "properties": {"density": {"bar": "met", "least_change_taken_as_resolved": "12%"}, "Young's modulus": {"bar": "missed, with an error in a change of 21% (23% among films), against a bar of 11% and 64% for predicting no change", "least_change_taken_as_resolved": "26%"}, "refractive index": {"bar": "missed, with an error in a change of 4.1% among films, against a bar of 3.5% and 19% for predicting no change", "least_change_taken_as_resolved": "7%"}, "dielectric constant κ": {"bar": "missed, with an error in a change of 37% (45% among films), against a bar of 15% and 90% for predicting no change", "least_change_taken_as_resolved": "45%"}, "Tauc gap": {"bar": "missed, with an error in a change of 23%, against a bar of 9% and 39% for predicting no change", "least_change_taken_as_resolved": "26%"}, "mean bond length": {"bar": "missed, with an error in a change of 2.7% among films, against a bar of 2% and 22% for predicting no change", "least_change_taken_as_resolved": "4%"}, "mean coordination number": {"bar": "missed, with an error in a change of 13% (15% among films), against a bar of 10% and 69% for predicting no change", "least_change_taken_as_resolved": "17%"}}}, "atoms_in_the_cell": {"Al": 14, "O": 65, "Si": 22}, "density_g_per_cm3": 2.321, "youngs_modulus_gpa": 82.321, "mean_coordination": 4.028, "mean_bond_length_angstrom": 1.672, "formation_energy_ev_per_atom": -2.98, "static_dielectric_constant": 4.496, "refractive_index": 1.497, "tauc_gap_ev": 6.446, "bulk_modulus_gpa": 56.02, "shear_modulus_gpa": 32.795, "electronic_dielectric_constant": 2.214, "hse06_gap_between_levels_at_gamma_ev": 5.853, "failures": [], "structure_from_the_learned_potential": {"cubic_cell_side_angstrom": 11.326, "positions_angstrom": {"Al": [[4.215, 3.684, 8.288], [11.296, 1.412, 5.442], [11.27, 1.805, 1.51], [0.148, 8.928, 9.574], [2.584, 9.144, 1.557], [6.729, 3.257, 4.571], [8.94, 4.55, 4.697], [3.24, 5.975, 6.605], [5.123, 9.444, 8.876], [6.396, 5.333, 6.717], [8.719, 1.02, 0.461], [8.271, 1.653, 2.902], [5.448, 9.549, 1.127], [4.473, 3.625, 2.215]], "O": [[7.125, 4.236, 7.837], [6.088, 0.829, 10.629], [4.719, 2.451, 1.008], [8.436, 8.522, 7.348], [6.805, 9.116, 2.066], [2.478, 10.124, 2.958], [6.887, 10.326, 8.751], [0.592, 11.296, 4.578], [7.799, 10.889, 6.382], [3.955, 4.235, 9.958], [9.672, 5.818, 3.841], [9.614, 3.793, 8.745], [5.752, 9.287, 7.04], [2.246, 5.334, 5.319], [3.017, 6.592, 10.711], [0.654, 2.792, 4.478], [9.782, 4.025, 6.09], [0.689, 1.662, 6.963], [2.807, 3.219, 7.461], [2.843, 3.735, 3.164], [5.877, 9.554, 10.715], [6.471, 7.003, 6.452], [9.576, 1.258, 5.452], [7.93, 1.76, 8.441], [7.226, 1.482, 1.456], [1.97, 8.573, 9.476], [8.953, 2.401, 10.823], [3.466, 6.353, 3.27], [11.159, 3.504, 1.536], [10.245, 7.873, 5.434], [6.045, 6.734, 2.692], [4.677, 4.99, 7.078], [7.038, 2.156, 6.061], [10.875, 8.582, 8.028], [11.056, 6.093, 0.744], [8.303, 3.198, 3.687], [9.678, 1.155, 1.98], [1.339, 2.173, 9.37], [10.37, 7.997, 2.553], [3.874, 7.53, 6.059], [5.411, 3.403, 3.572], [7.434, 0.689, 4.052], [5.718, 8.634, 4.483], [5.336, 2.365, 8.136], [0.995, 10.737, 9.516], [8.163, 7.941, 3.971], [7.205, 4.792, 5.237], [2.793, 10.121, 0.129], [3.757, 10.529, 8.991], [0.108, 0.92, 0.054], [4.388, 5.264, 1.182], [8.35, 10.844, 10.987], [10.293, 1.102, 9.019], [2.907, 1.213, 4.262], [4.214, 8.208, 1.515], [1.008, 5.458, 2.871], [9.893, 6.21, 7.526], [4.482, 7.861, 8.997], [10.841, 8.536, 11.129], [1.417, 7.939, 1.493], [0.508, 4.26, 7.734], [1.972, 4.52, 0.539], [2.435, 6.337, 8.108], [1.41, 1.358, 2.461], [5.064, 11.184, 1.516]], "Si": [[3.025, 7.263, 9.235], [5.367, 8.022, 5.948], [6.824, 2.672, 7.714], [7.37, 9.692, 7.292], [4.543, 6.69, 2.139], [3.291, 5.063, 11.116], [2.316, 5.322, 3.76], [6.915, 10.797, 10.327], [11.2, 7.681, 1.156], [0.588, 4.886, 1.386], [1.864, 0.061, 3.641], [1.969, 2.423, 3.694], [8.053, 0.874, 5.514], [1.323, 2.842, 7.826], [2.524, 10.125, 9.894], [9.224, 2.328, 9.256], [10.271, 4.604, 7.493], [9.692, 7.405, 3.931], [6.738, 8.134, 3.31], [0.364, 0.979, 9.814], [9.9, 7.769, 7.039], [5.68, 1.184, 0.868]]}}, "structure_relaxed_by_dft": {"cubic_cell_side_angstrom": 11.335, "positions_angstrom": {"Al": [[4.218, 3.686, 8.296], [11.304, 1.409, 5.454], [11.276, 1.801, 1.518], [0.156, 8.944, 9.583], [2.59, 9.143, 1.557], [6.728, 3.256, 4.573], [8.936, 4.555, 4.7], [3.241, 5.99, 6.614], [5.13, 9.454, 8.887], [6.395, 5.337, 6.72], [8.719, 1.031, 0.459], [8.263, 1.664, 2.896], [5.456, 9.554, 1.127], [4.469, 3.628, 2.214]], "O": [[7.134, 4.245, 7.837], [6.091, 0.834, 10.628], [4.709, 2.454, 1.004], [8.452, 8.539, 7.349], [6.811, 9.115, 2.061], [2.493, 10.128, 2.96], [6.899, 10.334, 8.76], [0.613, 11.309, 4.599], [7.784, 10.899, 6.38], [3.965, 4.249, 9.96], [9.672, 5.82, 3.844], [9.63, 3.79, 8.745], [5.76, 9.287, 7.056], [2.263, 5.328, 5.327], [3.021, 6.603, 10.727], [0.67, 2.791, 4.505], [9.78, 4.025, 6.09], [0.671, 1.661, 6.985], [2.812, 3.204, 7.476], [2.842, 3.738, 3.163], [5.875, 9.566, 10.721], [6.48, 7.005, 6.447], [9.585, 1.245, 5.467], [7.942, 1.762, 8.435], [7.223, 1.492, 1.451], [1.968, 8.583, 9.486], [8.94, 2.409, 10.825], [3.468, 6.348, 3.265], [11.183, 3.502, 1.536], [10.258, 7.881, 5.438], [6.045, 6.734, 2.713], [4.676, 4.997, 7.086], [7.051, 2.165, 6.064], [10.893, 8.583, 8.039], [11.067, 6.097, 0.741], [8.304, 3.204, 3.688], [9.673, 1.172, 1.977], [1.327, 2.182, 9.385], [10.385, 7.998, 2.555], [3.881, 7.534, 6.058], [5.41, 3.391, 3.568], [7.432, 0.707, 4.053], [5.733, 8.651, 4.489], [5.346, 2.371, 8.145], [0.994, 10.747, 9.531], [8.174, 7.945, 3.975], [7.202, 4.792, 5.241], [2.796, 10.118, 0.129], [3.762, 10.54, 8.993], [0.105, 0.918, 0.062], [4.395, 5.267, 1.183], [8.356, 10.861, 11.002], [10.291, 1.092, 9.041], [2.932, 1.217, 4.253], [4.221, 8.216, 1.516], [1.008, 5.462, 2.876], [9.894, 6.214, 7.524], [4.483, 7.874, 9.01], [10.859, 8.549, 11.137], [1.425, 7.937, 1.494], [0.51, 4.264, 7.733], [1.98, 4.532, 0.545], [2.438, 6.347, 8.118], [1.405, 1.357, 2.473], [5.072, 11.19, 1.507]], "Si": [[3.025, 7.274, 9.249], [5.375, 8.034, 5.951], [6.832, 2.678, 7.713], [7.376, 9.701, 7.3], [4.549, 6.696, 2.141], [3.3, 5.072, 11.126], [2.315, 5.323, 3.766], [6.921, 10.805, 10.335], [11.214, 7.687, 1.156], [0.592, 4.892, 1.387], [1.883, 0.056, 3.651], [1.976, 2.423, 3.703], [8.056, 0.874, 5.519], [1.321, 2.843, 7.836], [2.531, 10.136, 9.902], [9.229, 2.33, 9.26], [10.28, 4.608, 7.49], [9.704, 7.41, 3.933], [6.749, 8.14, 3.314], [0.361, 0.978, 9.828], [9.914, 7.777, 7.043], [5.678, 1.188, 0.861]]}}, "run_times": ["melt and quench on the learned potential PET-MAD-S 1.6, 6 runs (101 atoms): 3,307 to 7,865 s each on 4 vCPUs (AMD EPYC, Intel Xeon).", "r²SCAN+rVV10 relaxation in VASP, 6 runs (101 atoms): 282 to 441 s each on 16 vCPUs (AMD EPYC).", "r²SCAN response to a field in VASP, 4 runs (101 atoms): 672 to 933 s each on 16 vCPUs (AMD EPYC, Intel Xeon).", "r²SCAN response to a field in VASP (again, by damped steps, as the Born charges had missed their sum rule), 3 runs (101 atoms): 926 to 2,044 s each on 16 vCPUs (AMD EPYC, Intel Xeon).", "r²SCAN+rVV10 force constants in VASP, 4 runs (101 atoms): 459 to 952 s each on 16 vCPUs (AMD EPYC).", "r²SCAN+rVV10 elastic constants in VASP, 6 runs (101 atoms): 678 to 1,161 s each on 16 vCPUs (AMD EPYC, Intel Xeon).", "HSE06 levels in VASP, 4 runs (101 atoms): 104 to 144 s each on 16 vCPUs (AMD EPYC, Intel Xeon).", "r²SCAN optical spectrum in VASP, 4 runs (101 atoms): 333 to 418 s each on 16 vCPUs (AMD EPYC, Intel Xeon)."]}